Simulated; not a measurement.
{"formula": "TlICl", "space_group": "I4/mmm", "property": "Bader charges", "method": {"name": "r²SCAN+rVV10, with Bader's analysis of the density", "program": "our DFT code", "known_error": "In our tests on over 100 crystals, our DFT code's and VASP's mean charges of an element differed by 0.01 e in the median, and by about 0.3 e at most, in perchlorates, where our DFT code's match a calculation with all the electrons."}, "notes": ["A Bader charge is not an oxidation state: in a salt it's usually smaller, and in an alloy it also counts how the atoms share the space.", "Our own script averages the atoms' charges, and gives any maximum of the density on a bond between two like atoms of a non-metal or metalloid to those atoms.", "The values leave out spin–orbit coupling.", "The remaining notes are on the crystal's structure and ground state.", "The gap of a halide in r²SCAN+rVV10 is typically 25 to 35% too narrow, by our tests.", "With spin–orbit coupling a gap in r²SCAN+rVV10 is usually too narrow, so it needn't be nearer the real one than the gap without."], "values": {"mean_charges_e": {"Tl": 0.72, "I": -0.05, "Cl": -0.67}, "mean_basin_volumes_Å3": {"Tl": 30.7, "I": 45.0, "Cl": 28.9}}, "structure": {"cell": {"a": 4.382, "c": 22.303}, "sites": [["Tl", "4e", 0, 0, 0.1652], ["I", "4e", 0, 0, 0.4383], ["Cl", "4e", 0, 0, 0.3014]], "relaxed_in": "r²SCAN+rVV10", "starting_structure": "a calculated one, made by putting other elements into a structure from the Materials Project or the Crystallography Open Database and relaxing it with the learned potential PET-OMat"}, "ground_state": {"method": "r²SCAN+rVV10", "program": "our DFT code", "energy_above_hull_meV_per_atom": 14, "magnetic_order": "none"}, "notes_on_the_results": {"notes": ["The basins leave out 2% of the cell, where the density is under 0.001 electrons per bohr³."]}, "run_times": {"this_property": ["Our DFT code, r²SCAN+rVV10 single point with Bader charges (6 atoms, 243 k-points): 25 s on 4 vCPUs (Intel Xeon)."]}}